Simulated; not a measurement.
{"formula": "MnIr4Al5", "space_group": "P4/mmm", "property": "orbital make-up of the electronic states", "method": {"name": "r²SCAN, with Löwdin's projections of the states", "program": "our DFT code", "known_error": "In our tests on 61 crystals, our DFT code and VASP agreed within 0.05 eV on a centre and 1 point on a share nine times in ten, but another choice of orbitals often changes a share by 10 to 60% of itself, and typically moves a centre by 0.1 eV, or by 0.3 for an early metal's d and 0.7 for a metal's p."}, "notes": ["Our DFT code projects the states on free atoms' orbitals, made orthogonal by Löwdin's method, and our own script averages over energy, so counts and shares are approximate.", "A shell's centre is the mean energy of the middle 80% of its filled states, over all its element's atoms, and its marks are the means around their 10% and 90% points. Its count includes its share of the bonds, so a formally empty shell has one too.", "Energies are from the Fermi level, and states are counted down to −12 eV, or −17 for Al 3p. A shell may have gaps between its marks, so its centre is a mean and needn't be a level. Weight in a distant band can pull a mark far out, and the centre too.", "Densities of states are of both spins, and are converged to about 5%, except beside narrow peaks and in dips. Those at the Fermi level are averaged over about 0.1 eV, so beside a steep edge they take in its tail.", "The rest of the states lies in shells that aren't named, such as most elements' outer s, or in no orbital, as between the atoms. Most metals' empty p shells aren't projected on, so their neighbours' counts and shares take in part of that weight.", "These states are calculated without spin–orbit coupling, which would split Ir 5d.", "The remaining notes are on the crystal's structure and ground state.", "r²SCAN can give a metal moments that are too large, or that the real one lacks, and can choose the wrong order."], "values": {"filled_shells": {"Mn 3d": {"electrons_per_atom": 5.9, "centre_eV": -2.29, "lower_mark_eV": -4.2, "upper_mark_eV": -0.6}, "Ir 5d": {"electrons_per_atom": 8.2, "centre_eV": -3.86, "lower_mark_eV": -6.6, "upper_mark_eV": -1.8}, "Al 3p": {"electrons_per_atom": 2.2, "centre_eV": -5.06, "lower_mark_eV": -9.0, "upper_mark_eV": -1.6}}, "states_at_the_fermi_level_per_eV_per_atom": 0.18, "mean_states_per_eV_per_atom_in_ranges_from_the_fermi_level": {"−1.5 to 0 eV": 0.3, "−0.3 to 0 eV": 0.22, "0 to 0.3 eV": 0.19, "0 to 1.5 eV": 0.39}, "shares_at_the_fermi_level_percent": {"Ir 5d": 33, "Mn 3d": 28, "Al 3p": 23, "the rest": 15}, "states_at_the_fermi_level_per_eV_per_atom_of_its_element": {"Mn 3d": 0.5, "Ir 5d": 0.15, "Al 3p": 0.082}}, "structure": {"cell": {"a": 2.949, "c": 15.527}, "sites": [["Mn", "1a", 0, 0, 0], ["Ir", "2g", 0, 0, 0.2054], ["Ir", "2g", 0, 0, 0.4023], ["Al", "1d", 0.5, 0.5, 0.5], ["Al", "2h", 0.5, 0.5, 0.1047], ["Al", "2h", 0.5, 0.5, 0.3026]], "relaxed_in": "r²SCAN", "starting_structure": "a calculated one from the Alexandria database"}, "ground_state": {"method": "r²SCAN", "program": "our DFT code", "energy_above_hull_meV_per_atom": 35, "magnetic_order": "antiferromagnetic"}, "notes_on_the_results": {"notes": ["Within 1.5 eV of the Fermi level the density of states, per eV and atom and averaged over about 0.1 eV, is highest (0.65) at +1.00 eV. Within 1.5 eV of the Fermi level it is lowest (0.18) at the Fermi level."]}, "run_times": {"this_property": ["Our DFT code, r²SCAN single point with density of states (20 atoms, 432 k-points, 1,452-point k-mesh for the density of states, spin-polarised): 1.7 min on 16 vCPUs (AMD EPYC)."]}}